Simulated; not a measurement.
{"formula": "RbFeNbS3", "space_group": "P2_1/m", "property": "orbital make-up of the electronic states", "method": {"name": "r²SCAN, with Löwdin's projections of the states", "program": "our DFT code", "known_error": "In our tests on 61 crystals, our DFT code and VASP agreed within 0.05 eV on a centre and 1 point on a share nine times in ten, but another choice of orbitals often changes a share by 10 to 60% of itself, and typically moves a centre by 0.1 eV, or by 0.3 for an early metal's d and 0.7 for a metal's p."}, "notes": ["Our DFT code projects the states on free atoms' orbitals, made orthogonal by Löwdin's method, and our own script averages over energy, so counts and shares are approximate.", "A shell's centre is the mean energy of the middle 80% of its filled states, over all its element's atoms, and its marks are the means around their 10% and 90% points. Its count includes its share of the bonds, so a formally empty shell has one too.", "Energies are from the valence-band top, and states are counted down to −12 eV, or −17 for Rb 4p, Nb 4d and S 3p. A shell may have gaps between its marks, so its centre is a mean and needn't be a level. Weight in a distant band can pull a mark far out, and the centre too.", "The shares of the highest filled and the lowest empty state are means over any states that are degenerate with them. Those within 0.3 eV can differ, since a flatter band nearby can outweigh that state.", "The rest of the states lies in shells that aren't named, such as most elements' outer s, or in no orbital, as between the atoms. Most metals' empty p shells aren't projected on, so their neighbours' counts and shares take in part of that weight.", "These states are calculated without spin–orbit coupling, which would split Rb 4p.", "The remaining notes are on the crystal's structure and ground state.", "r²SCAN's large moments can open a gap in a chalcogenide or pnictide of Fe, Co or Ni that is really a metal, as FeSe is, though a real gap may also be over twice as wide.", "r²SCAN can choose the wrong magnetic order, or give one to a crystal that really has none.", "r²SCAN puts the magnetic metals Cr, Fe and Co too low in energy beside many of their compounds, so this crystal's energy above the hull may be too high."], "caution": "The crystal's structure or ground state is in some doubt; see the notes after the results.", "values": {"filled_shells": {"Rb 4p": {"electrons_per_atom": 6.0, "centre_eV": -11.87, "lower_mark_eV": -12.4, "upper_mark_eV": -11.6}, "Fe 3d": {"electrons_per_atom": 6.6, "centre_eV": -2.85, "lower_mark_eV": -5.2, "upper_mark_eV": -0.7}, "Nb 4d": {"electrons_per_atom": 4.0, "centre_eV": null, "lower_mark_eV": null, "upper_mark_eV": -0.7}, "S 3p": {"electrons_per_atom": 4.7, "centre_eV": -3.85, "lower_mark_eV": -5.6, "upper_mark_eV": -1.6}}, "shares_within_0.3_eV_of_the_valence_band_top_percent": {"Fe 3d": 36, "Nb 4d": 33, "S 3p": 25, "the rest": 6}, "shares_within_0.3_eV_of_the_conduction_band_bottom_percent": {"Nb 4d": 54, "Fe 3d": 24, "S 3p": 15, "the rest": 8}, "shares_of_the_highest_filled_state_percent": {"Nb 4d": 41, "Fe 3d": 31, "S 3p": 22, "the rest": 6}, "shares_of_the_lowest_empty_state_percent": {"Nb 4d": 73, "S 3p": 15, "Fe 3d": 2, "the rest": 9}}, "structure": {"cell": {"a": 8.671, "b": 3.571, "c": 9.575, "beta": 117.38}, "sites": [["Rb", "2e", 0.011, 0.25, 0.2543], ["Fe", "2e", 0.5215, 0.25, 0.6068], ["Nb", "2e", 0.474, 0.25, 0.1728], ["S", "2e", 0.3403, 0.25, 0.8673], ["S", "2e", 0.6785, 0.25, 0.4573], ["S", "2e", 0.7402, 0.25, 0.8568]], "relaxed_in": "r²SCAN", "starting_structure": "a calculated one from the Open Quantum Materials Database"}, "ground_state": {"method": "r²SCAN", "program": "our DFT code", "energy_above_hull_meV_per_atom": 35, "magnetic_order": "antiferromagnetic", "kind_of_order_is_decided_in_this_method": false}, "notes_on_the_results": {"notes": ["Part of Nb 4d lies far down, among the s bands, which pull its lower mark down to −9.1 eV, and can pull its centre too, which comes out at −3.51 eV, so neither is given as a value.", "The highest energy at which Rb 4p holds most of the states is −11.53 eV, and the next band begins 5.20 eV above that.", "The remaining notes are on the crystal's structure and ground state.", "The magnetic order is undecided, since the lowest states are too close to rank with confidence."]}, "run_times": {"this_property": ["Our DFT code, r²SCAN single point with density of states (24 atoms, 72 k-points, 384-point k-mesh for the density of states, spin-polarised): 3.4 min on 16 vCPUs (Intel Xeon)."]}}